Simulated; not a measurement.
{"formula": "Ag2Mo2O7", "space_group": "P-1", "property": "the electronic and static permittivities, Born charges and optical vibrations at Γ", "method": {"name": "the dielectric response, starting from the crystal as relaxed in r²SCAN0", "program": "our DFT code", "run_in": "r²SCAN0", "as_run": ["Our DFT code calculated the response to a field and the vibrations at Γ by perturbation theory in r²SCAN0, for the relaxed crystal. The force constants come from a coarser k-mesh than usual, and are corrected by the change that r²SCAN shows between the two."], "by_quantity": ["birefringence: r²SCAN0, of the electrons alone, at long wavelengths; in size", "refractive index: r²SCAN0, of the electrons alone, at long wavelengths"], "in_general": "Perturbation theory gives the electronic permittivity and, except in most magnets, the Born charges. Where it can't take the ground state's functional, another stands in. Harmonic vibrations give the ions' part. Against measurements, r²SCAN's electronic permittivity was typically 5% off (HSE06's 2%), at worst 31% high or 66% low, and the top frequency 3%. Across 120 crystals, r²SCAN's static permittivity was typically 4% off below 20, and 21% above. Our DFT code gives the electrons' response and force constants. A repeat uses VASP. Our own scripts take slopes where runs give only forces or Berry phases, impose symmetry and sum rules, find the modes, and apply Gonze and Lee's formulas."}, "notes": ["Our DFT code calculated the response to a field and the vibrations at Γ by perturbation theory in r²SCAN0, for the relaxed crystal. The force constants come from a coarser k-mesh than usual, and are corrected by the change that r²SCAN shows between the two."], "structure": {"cell": {"a": 6.031, "b": 7.559, "c": 7.682, "alpha": 111.08, "beta": 92.9, "gamma": 112.88}, "sites": [["Ag", "2i", 0.2204, 0.2235, 0.2352], ["Ag", "2i", 0.231, 0.7415, 0.5414], ["Mo", "2i", 0.2383, 0.7259, 0.0394], ["Mo", "2i", 0.3279, 0.3262, 0.7507], ["O", "2i", 0.075, 0.3815, 0.8959], ["O", "2i", 0.139, 0.7485, 0.8387], ["O", "2i", 0.1659, 0.0615, 0.6731], ["O", "2i", 0.2465, 0.3902, 0.5706], ["O", "2i", 0.3616, 0.6404, 0.2659], ["O", "2i", 0.3702, 0.9797, 0.2111], ["O", "2i", 0.4987, 0.3383, 0.0335]], "relaxed_in": "r²SCAN0", "starting_structure": "a measured one from the Crystallography Open Database"}, "values": {"electronic_permittivity": 4.28, "static_permittivity": 14.7, "refractive_index": 2.069, "birefringence": 0.144, "lowest_optical_vibration_at_Γ_in_cm⁻¹": 42, "highest_vibration_at_Γ_without_the_longitudinal_shift_in_cm⁻¹": 996, "highest_vibration_at_Γ_with_the_longitudinal_shift_in_cm⁻¹": 1016}, "notes_on_the_results": {"notes": ["Electronic permittivity ε∞, with the ions held: principal values of 4.03, 4.18 and 4.63, with a mean of 4.28. Well below the gap and above the vibrations, the mean gives a refractive index of 2.069, and the birefringence is 0.144.", "Born charges in e, as means over directions, with their range over an element's sites: Ag +1.40 to +1.48, Mo +5.55 to +5.71, O −2.67 to −1.52.", "Static permittivity, with the ions free and the cell held: principal values of 9.45, 14.5 and 20.3, with a mean of 14.7. Of the 10.5 that the ions add to the mean, 2.42 comes from the vibration at 65 cm⁻¹ (kinetic energy 68% Ag, 17% Mo and 15% O), 1.32 from that at 225 cm⁻¹ (85% O and 12% Mo) and 0.90 from that at 44 cm⁻¹ (92% Ag). The polar vibrations' mean frequency, weighted by what each adds and taken over inverse squares, is 84 cm⁻¹.", "Optical vibrations at Γ, without the longitudinal shift, run from 42 to 996 cm⁻¹, and number 63. The lowest one's kinetic energy is 75% Ag, 15% Mo and 10% O, and the highest one's 90% O and 10% Mo. With the field that a long polar wave brings, the highest frequency in any direction is 1016 cm⁻¹."]}, "run_times": {"this_calculation": ["Our DFT code, r²SCAN0 DFPT Γ-point phonons with their ground state (22 atoms, 18 k-points): 63 min on 16 vCPUs (AMD EPYC).", "Our DFT code, r²SCAN DFPT Γ-point phonons with their ground state, 2 runs (22 atoms): 27 s (18 k-points) and 67 s (64 k-points) on 16 vCPUs (AMD EPYC).", "Our DFT code, r²SCAN0 single point (22 atoms, 18 k-points): 66 s on 16 vCPUs (Intel Xeon).", "Our DFT code, r²SCAN0 DFPT permittivity and Born charges with their ground state (22 atoms, 18 k-points): 6.6 min on 16 vCPUs (AMD EPYC).", "Together these used 19 vCPU-hours."]}}